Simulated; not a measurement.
{"formula": "Tl2MgCdBr6", "space_group": "R-3", "property": "spin–orbit splittings at the band edges", "method": {"name": "r²SCAN with spin–orbit coupling", "program": "dft", "known_error": "In our tests on 11 semiconductors with no atom heavier than tellurium, r²SCAN's split-off energies were typically 5% under the measured ones (in Carrier and Wei, arXiv:cond-mat/0403409), while its gaps are usually too narrow, and its spin splittings have had only one test against measurement (Sakano et al., arXiv:1205.3005)."}, "notes": ["The bands, and so the gap, were made self-consistent with spin–orbit coupling, with no atom moved.", "The crystal has an inversion, which with time reversal keeps every level twofold, so no band's spins are split.", "Coordinates of k are in the reciprocal axes of the conventional cell.", "The remaining notes are on the crystal's structure and ground state.", "Without spin–orbit coupling, the gap in r²SCAN+rVV10 of a halide of Tl or Pb is typically about 10% too narrow."], "values": {"r²SCAN_gap_without_the_coupling_eV": 2.81, "r²SCAN_gap_with_the_coupling_eV": 2.78, "valence_top_at": "near k = (0.02, 0.21, 0.87)", "conduction_bottom_at": "Γ", "valence_spin_splitting_meV": 0, "valence_spin_splitting_coefficient_α_eV_Å": 0, "conduction_spin_splitting_meV": 0, "conduction_spin_splitting_coefficient_α_eV_Å": 0}, "structure": {"cell": {"a": 7.588, "c": 17.92}, "sites": [["Tl", "6c", 0, 0, 0.2473], ["Mg", "3a", 0, 0, 0], ["Cd", "3b", 0, 0, 0.5], ["Br", "18f", 0.0079, 0.4357, 0.7494]], "relaxed_in": "r²SCAN+rVV10", "starting_structure": "a calculated one from the Alexandria database"}, "ground_state": {"method": "r²SCAN+rVV10", "program": "dft", "energy_above_hull_meV_per_atom": 53, "magnetic_order": "none"}, "notes_on_the_results": {"notes": ["Without the coupling, neither edge is a threefold level that lies clear of the other bands, so no split-off energy is given.", "The remaining notes are on the crystal's structure and ground state.", "The crystal's relaxation began in space group R3 with 10 atoms in the primitive cell, and ended within 0.03 Å of the higher symmetry of space group R-3."]}, "run_times": {"this_property": ["r²SCAN single point, 2 runs (10 atoms): 7 s (3×3×3 k-mesh) and 13 s (5×5×5 k-mesh) on 4 vCPUs (Intel Xeon).", "r²SCAN single point with band energies, 3 runs (10 atoms, 3×3×3 k-mesh): from 7 s (bands at 32 k-points) to 16 s (bands at 41 k-points) on 4 vCPUs, summing to 32 s.", "r²SCAN+SOC single point with band energies (10 atoms, 3×3×3 k-mesh, with a search for the band edges over many further k-points): 10 s on 16 vCPUs (Intel Xeon).", "Together these used 6.1 vCPU-minutes."]}}